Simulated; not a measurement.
{"material": "amorphous Si₅₀Y₃₂Al₁₈ oxide", "nominal_atomic_percent": {"Al": 6.55, "O": 63.64, "Si": 18.18, "Y": 11.64}, "how_its_cells_were_made": "The learned potential PET-MAD-S 1.6 cooled 6 melts of about 99 atoms (starting temperature 3900 to 4200 K) at 87 to 92 K/ps, with its pressure corrected to DFT's, to 45% of their starting temperature, and then to 300 K in a few ps. VASP, in r²SCAN+rVV10 without spin, then relaxed each glass's atoms and volume at 0 K. Springs kept the hot anions from pairing. So fast a quench leaves more disorder than a real glass has, and the composition may really crystallise or unmix.", "cell": "Number 3 of 6. One cell's values scatter about the glass's.", "atoms_in_the_cell": {"Al": 6, "O": 63, "Si": 18, "Y": 12}, "structure": {"method": "A learned potential's quench, last relaxed in r²SCAN+rVV10 by our DFT code.", "cubic_cell_side_angstrom": 10.768, "positions_angstrom": {"Al": [[2.88, 6.78, 7.46], [3.98, 3.59, 1.38], [7.81, 6.11, 7.6], [6.35, 2.54, 2.23], [7.49, 7.06, 10.53], [5.99, 1.52, 5.27]], "O": [[2.38, 3.08, 8.03], [3.77, 7.29, 8.95], [8.99, 4.2, 10.06], [7.73, 1.74, 6.25], [0.24, 3.82, 2.93], [3.35, 0.15, 7.17], [1.13, 6.31, 2.54], [10.03, 10.7, 9.8], [5.73, 0.81, 7.01], [2.17, 1.29, 3.19], [1.38, 9.27, 8.05], [10.55, 3.68, 8.23], [3.88, 5.71, 6.43], [1.14, 6.73, 5.21], [7.08, 6.19, 9.14], [8.48, 8.67, 10.27], [8.4, 10.49, 7.65], [1.58, 8.7, 3.3], [9.51, 6.71, 8.1], [0.31, 7.97, 10.26], [2.81, 4.3, 2.38], [10.75, 1.68, 4.42], [3.18, 8.27, 6.46], [9.93, 7.56, 3.76], [4.25, 7.92, 3.57], [7.55, 2.04, 1.11], [9.2, 6.64, 0.56], [5.9, 8.2, 7.47], [3.3, 8.24, 1.21], [9.99, 9.24, 1.61], [1.43, 6.07, 8.06], [3.87, 10.2, 2.62], [1.49, 10.29, 5.53], [4.27, 1.32, 4.58], [6.13, 5.81, 3.89], [4.58, 1.94, 2.0], [4.76, 4.09, 8.36], [7.08, 9.95, 2.01], [3.44, 3.65, 10.54], [1.36, 3.69, 5.41], [9.59, 8.9, 6.01], [7.99, 4.54, 2.63], [9.63, 4.03, 5.09], [8.5, 6.5, 5.77], [1.52, 10.58, 0.54], [5.39, 3.34, 5.93], [5.94, 8.21, 10.32], [0.66, 4.56, 0.65], [6.41, 0.38, 9.13], [9.02, 10.6, 3.8], [6.43, 10.68, 4.53], [0.94, 1.96, 9.82], [0.49, 1.41, 7.18], [6.71, 2.49, 3.9], [8.31, 4.38, 7.4], [4.16, 1.58, 9.17], [6.31, 5.62, 6.62], [5.63, 4.18, 1.76], [4.32, 9.7, 9.08], [10.25, 1.36, 1.18], [8.21, 2.06, 8.76], [6.68, 6.59, 1.37], [7.52, 8.43, 4.23]], "Si": [[0.76, 7.28, 3.78], [7.32, 0.95, 7.75], [8.9, 7.87, 4.98], [2.33, 9.65, 6.76], [4.75, 0.35, 8.3], [8.87, 3.52, 8.62], [7.53, 10.02, 3.61], [3.69, 3.12, 9.07], [9.76, 8.18, 0.48], [6.62, 5.36, 2.43], [0.12, 3.28, 4.47], [5.03, 4.61, 6.85], [5.14, 8.22, 8.88], [0.89, 2.46, 8.3], [0.34, 0.73, 10.69], [3.11, 8.73, 2.75], [1.31, 4.77, 2.1], [3.73, 1.0, 3.09]], "Y": [[7.98, 0.2, 10.76], [2.33, 8.93, 10.1], [7.46, 4.22, 5.09], [9.35, 3.45, 1.29], [10.72, 5.47, 6.48], [10.75, 5.75, 9.75], [2.26, 1.62, 5.6], [0.3, 10.76, 2.81], [9.87, 8.93, 8.29], [5.29, 7.39, 5.47], [9.58, 0.45, 5.88], [5.55, 8.44, 1.68]]}}, "density": {"method": "The volume that VASP's r²SCAN+rVV10 gave after the learned potential's quench.", "known_error": "It was 4% from the measured density (root mean square) in 45 oxide glasses and dense films.", "g_per_cm3": 3.65}, "thermal_conductivity": {"method": "Calculated by the harmonic theory of Allen and Feldman, in r²SCAN+rVV10 without spin, by our plane-wave PAW DFT code. That relaxed the cell's atoms again at its volume, to 0.003 eV/Å, and found its force constants by perturbation theory, at 500 eV and Γ. They were interpolated to 4×4×4 wavevectors, with the long-ranged forces of the Born charges. A mode's diffusivity sums its couplings to the others by the heat flux, and we gave that sum's delta function a Gaussian's standard deviation of 1.4 meV, which is four spacings of the lower half of the modes. The modes have Bose–Einstein statistics, and the structure is frozen at every temperature. Anharmonicity, the long free paths of sound waves, any electrons' heat and a film's interfaces are left out.", "known_error": "It usually reads low, and it failed its check on films. For about 55 bulk oxide glasses at room temperature, it gave a median 0.8 of the measured value, and 0.65 to 1.1 for eight in ten. About a quarter of those were measured as diffusivities, which we multiplied by our own heat capacities. For 19 oxide and nitride films the median was 0.8 too, but that range was 0.5 to 1.6, and it predicted the changes between one laboratory's films no better than assuming none. In–Zn and In–Ga–Zn oxides read 0.45 to 0.75, and no oxide of Hf or Zr could be checked. Other temperatures are nearly unchecked, and the cold values can be much lower still, as Si₃N₄'s was at 100 K.", "at_300_k_w_per_m_k": 0.842, "along_x_y_and_z_at_300_k_w_per_m_k": [0.87, 0.872, 0.782], "by_temperature_w_per_m_k": {"100 K": 0.421, "150 K": 0.587, "200 K": 0.702, "250 K": 0.783, "300 K": 0.842, "400 K": 0.92, "500 K": 0.968, "600 K": 0.998}}, "dielectric_response": {"method": "Perturbation theory in r²SCAN+rVV10 by our DFT code, on a shifted 2×2×2 mesh, with the ions' part from the harmonic modes at Γ. One soft mode can dominate that part in a cell.", "known_error": "These weren't themselves checked against measurements. In 356 oxide cells both constants were a median 2% above those of a method in VASP, whose static constant erred by about 25% against measured oxides. That one was 1.6 to 1.8 times too high for five of nine films with much La or Zr, and only 0.4 to 0.6 of the four highest measured constants, those of Nb₂O₅, SrTa₂O₆, LaLuO₃ and a bismuth borate.", "electronic_dielectric_constant": 2.94, "static_dielectric_constant": 9.07, "mean_born_charges_e": {"Al": 2.86, "O": -1.89, "Si": 3.23, "Y": 3.66}}, "run_times": ["r²SCAN+rVV10 relaxation, perturbation theory with a field and Allen–Feldman sums in our DFT code (99 atoms): 344 s on 16 vCPUs (AMD EPYC)."]}